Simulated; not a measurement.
{"formula": "SrMo2O5(SeO3)2", "space_group": "P-1", "property": "relaxed structure and formation energy", "method": {"name": "r²SCAN+rVV10", "program": "dft", "known_error": "On layered crystals in our tests, it missed measured formation enthalpies by 0.08 eV per atom and volumes by 1.9% on average. Its competing phases and elements may have used any of our builds. Put on one zero, their energies agreed within 0.13 meV per atom in nine of ten, but about one magnetic run in fifty ended in another state."}, "notes": ["A learned potential took the relaxation's first steps, and DFT finished it. No distortion of lower symmetry was looked for, except any that an order of spins or orbitals brings, so the crystal may be unstable against one.", "The hull is built from a list of measured and predicted phases of these elements, in the same method. Most of those were relaxed by a learned potential and then loosely by DFT, which in a few left the potential's cell as it was.", "In our tests the cohesive energies of 22 transition metals missed by 0.4 eV per atom on average, and a compound carries its elements' errors in proportion.", "A label such as Mo1 counts that element's sites, in the structure's order.", "Our list of phases has no other structure of this formula, so none was compared.", "The gap in r²SCAN+rVV10 is typically 20 to 30% too narrow, by our tests."], "structure": {"cell": {"a": 7.782, "b": 8.14, "c": 8.801, "alpha": 83.16, "beta": 65.33, "gamma": 66.4}, "sites": [["Sr", "2i", 0.0748, 0.2241, 0.4748], ["Mo", "2i", 0.2232, 0.9664, 0.0503], ["Mo", "2i", 0.2301, 0.3736, 0.8031], ["Se", "2i", 0.256, 0.5508, 0.1455], ["Se", "2i", 0.2687, 0.7699, 0.6843], ["O", "2i", 0.0984, 0.5217, 0.0647], ["O", "2i", 0.1063, 0.9027, 0.8713], ["O", "2i", 0.1199, 0.7809, 0.1948], ["O", "2i", 0.14, 0.6293, 0.7153], ["O", "2i", 0.1703, 0.4846, 0.3384], ["O", "2i", 0.1864, 0.8967, 0.5476], ["O", "2i", 0.2335, 0.1691, 0.9248], ["O", "2i", 0.2598, 0.0296, 0.2091], ["O", "2i", 0.2769, 0.2803, 0.6176], ["O", "2i", 0.4506, 0.802, 0.9293], ["O", "2i", 0.4537, 0.3881, 0.7779]], "relaxed_in": "r²SCAN+rVV10", "before_relaxation": {"source": "a measured one from the Crystallography Open Database", "space_group": "P-1", "cell": {"a": 7.876, "b": 8.151, "c": 8.808, "alpha": 82.94, "beta": 65.33, "gamma": 66.92}, "sites": [["Sr", "2i", 0.0674, 0.2272, 0.4766], ["Mo", "2i", 0.2203, 0.9686, 0.0482], ["Mo", "2i", 0.227, 0.3776, 0.8047], ["Se", "2i", 0.2527, 0.5507, 0.1444], ["Se", "2i", 0.2645, 0.7759, 0.6856], ["O", "2i", 0.099, 0.5224, 0.0635], ["O", "2i", 0.1059, 0.907, 0.8719], ["O", "2i", 0.1229, 0.7785, 0.1928], ["O", "2i", 0.1431, 0.6335, 0.7143], ["O", "2i", 0.1697, 0.4838, 0.3362], ["O", "2i", 0.1846, 0.9018, 0.5489], ["O", "2i", 0.2312, 0.1704, 0.9251], ["O", "2i", 0.2536, 0.0302, 0.2089], ["O", "2i", 0.2663, 0.2904, 0.62], ["O", "2i", 0.4482, 0.8097, 0.9308], ["O", "2i", 0.4492, 0.3898, 0.7765]]}}, "values": {"formation_energy_eV_per_atom": -1.874, "energy_above_hull_meV_per_atom": 0, "cohesive_energy_eV_per_atom": 5.04, "band_gap_eV": 2.75, "gap_is_direct": false, "least_direct_gap_eV": 2.83, "density_g_per_cm3": 4.4, "volume_Å3_per_atom": 14.48, "magnetic_order": "none", "dimensions_of_bonding": 2, "is_polar": false, "nearest_neighbours_Å": {"Se–O": 1.66, "Mo–O": 1.71, "Sr–O": 2.51}, "neighbours": {"Sr": "8 O at 2.51 to 2.70 Å", "Mo1 and Mo2": "6 O at 1.71 to 2.35 Å [MoO₆ octahedron, uneven bonds, angles 64 to 107°]", "Se1 and Se2": "3 O at 1.66 to 1.75 Å [SeO₃ trigonal pyramid]", "O1 and O2": "1 Se at 1.75 Å and 2 Mo at 2.15 to 2.35 Å", "O3 and O4": "1 Se at 1.73 to 1.74 Å, 1 Mo at 2.05 to 2.08 Å (Se–O–Mo 122 to 123°) and 1 Sr at 2.66 to 2.70 Å", "O5 and O6": "1 Se at 1.66 Å and 2 Sr at 2.53 to 2.67 Å", "O7": "2 Mo at 1.87 and 1.88 Å (177° apart)", "O8 and O9": "1 Mo at 1.71 to 1.72 Å and 1 Sr at 2.51 to 2.57 Å", "O10 and O11": "1 Mo at 1.71 Å"}, "shortest_distances_of_other_pairs_Å": {"Mo–Mo": 3.75}, "lowest_mixture_of_other_formulas": [{"formula": "SrMoO3(SeO3)", "space_group": "P-1", "share_of_atoms": 0.562, "formation_energy_eV_per_atom": -2.143, "structure_is_by_analogy": true}, {"formula": "MoO3", "space_group": "P2_1/c", "share_of_atoms": 0.25, "formation_energy_eV_per_atom": -2.093, "structure_is_from": "the Materials Project"}, {"formula": "SeO2", "space_group": "P4_2/mbc", "share_of_atoms": 0.188, "formation_energy_eV_per_atom": -0.753, "structure_is_from": "the Materials Project"}], "energy_above_that_mixture_meV_per_atom": -4}, "measured": ["Measured at 200 K: a = 7.876 Å, b = 8.151 Å, c = 8.808 Å, α = 82.94°, β = 65.33° and γ = 66.92° (Oh et al., Inorganic Chemistry, 2012; COD 4329124). The relaxed volume is 1.8% smaller. In the measured cell, the relaxed fractional coordinates put every atom within 0.09 Å of its measured place.", "Measured: volume 14.75 Å³/atom (200 K, diffraction)."], "notes_on_the_results": {"notes": ["Through its 8 O, Sr shares edges with 2 Sr and 2 Se, and corners with 4 Mo and 2 Se. Through its 6 O, each Mo shares an edge with 1 Mo, and corners with 2 Sr, 1 Mo (Mo–O–Mo 177°) and 3 Se. Through its 3 O, each Se shares an edge with 1 Sr, and corners with 1 Sr and 3 Mo.", "The strongest bonds, judged by their lengths, form layers, and the shortest contact between those is Se–O at 2.80 Å.", "The formation energy is relative to fcc Sr (ferromagnetic in r²SCAN+rVV10, unlike the real metal; the moments lower that metal by about 8 meV per Sr atom), bcc Mo, trigonal Se and O₂ molecules.", "The MoO₃ in the mixture lies 22 meV per atom below a measured form, which is in space group Pnma (COD 9014987).", "The relaxed crystal is itself among the listed phases, one from the Materials Project, and the Materials Project or the COD lists a sample in its space group.", "No moments survive from a start with parallel spins.", "The band gap is indirect, from a point near k = (0.23, −0.14, 0.13) to the zone-boundary point k = (0, 0.5, −0.5). The least direct gap lies at a point near k = (0.18, −0.36, 0.09). Here k is in the reciprocal axes of the conventional cell."]}, "run_times": {"relaxation_and_ground_state": ["The learned potential PET-MAD, first guess at the structure, which DFT may not use (32 atoms): 14 s on 4 vCPUs (Intel Xeon).", "r²SCAN+rVV10 single point (32 atoms, 3×3×3 k-mesh, spin-polarised): 13 s on 16 vCPUs (AMD EPYC).", "r²SCAN+rVV10 relaxation, 2 runs (32 atoms): 14 s (3×3×3 k-mesh, 9 steps) and 40 s (100 k-points, 2 steps) on 16 vCPUs.", "r²SCAN+rVV10 single point with band energies, 3 runs (32 atoms, 3×3×3 k-mesh): from 12 s (bands at 52 k-points) to 38 s (bands at 121 k-points) on 16 vCPUs, summing to 63 s.", "Together these used 36 vCPU-minutes."]}}